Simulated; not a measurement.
{"formula": "K2ReI6", "space_group": "P2_1/c", "property": "lattice thermal conductivity", "of": {"temperature_K": 600}, "method": {"name": "the phonons' Boltzmann equation with three-phonon, four-phonon and isotope scattering but none by spins, and wave-like tunnelling between branches, on forces from r²SCAN+rVV10", "program": "The DFT code, phono3py 4.13 and FourPhonon 1.3, with our own scripts for the force constants", "known_error": "In our tests near 300 K, some in PBEsol, crystals that were too anharmonic for this method or had imaginary modes came out at 0.3 to 4 times the measured value."}, "notes": ["The forces are those of the antiferromagnetic state that was calculated, at 0 K. Heat that the spins carry is left out, and so is their scattering of phonons. That scattering would lower the lattice's part, above all where the spins are disordered. In our test at 300 K, MnF₂, MnO and MnTe, and NiO and Fe₂O₃ with a U, came out at 0.7 to 1.4 times their measured conductivities, but Cr₂O₃ at 3.4 times.", "An element's sites are numbered in the order in which the structure lists them.", "Wavevectors q are in the reciprocal axes of the conventional cell.", "The values leave out spin–orbit coupling.", "The remaining notes are on the crystal's structure and ground state.", "Without a U, the gap in r²SCAN+rVV10 of a compound with moments on an open d shell can be several times too narrow.", "With spin–orbit coupling a gap in r²SCAN+rVV10 is usually too narrow, so it needn't be nearer the real one than the gap without.", "The magnetic orders were compared without spin–orbit coupling, which is strong on Re, and can change which is lowest.", "r²SCAN+rVV10 can choose the wrong magnetic order, or give one to a crystal that really has none."], "caution": "Some of these results are doubtful; see the notes after them.", "structure": {"cell": {"a": 7.733, "b": 7.987, "c": 13.521, "beta": 124.38}, "sites": [["K", "4e", 0.2763, 0.0705, 0.7504], ["Re", "2a", 0, 0, 0], ["I", "4e", 0.1691, 0.5001, 0.7405], ["I", "4e", 0.2215, 0.7146, 0.0296], ["I", "4e", 0.3247, 0.1932, 0.0365]], "relaxed_in": "r²SCAN+rVV10", "starting_structure": "a measured one from the Crystallography Open Database"}, "values": {"conductivity_W_per_m_K": null}, "ground_state": {"method": "r²SCAN+rVV10", "program": "dft", "energy_above_hull_meV_per_atom": 0, "magnetic_order": "antiferromagnetic"}, "notes_on_the_results": {"notes": ["The conductivity isn't settled, since in displacements as large as thermal motion's at 600 K the cubic forces are 33.4% of the harmonic ones, and we trust force constants of the lattice at rest only up to 30%. The fitted force constants give no imaginary phonon.", "Its phonons' widths are on average 17.6% of their frequencies, counting none as over 100%, where we trust this perturbation theory only up to 8%. Without four-phonon scattering, whose calculated rates are unsure once they are so high, the mean width would be 10.1%. The solution itself came to 0.21 W/(m K), as a mean over directions. That and the figures below may be far off, and count as no values. In our tests, crystals that were too anharmonic mostly came out at 0.4 to 0.9 times their measured conductivities, but CuI at 4 times. The force constants were fitted to the forces in 78 randomly displaced supercells, with Born charges found by perturbation theory with PBEsol+U, on the crystal as relaxed in that, with a U of 2.5 eV on Re.", "By direction, the solution came to 0.19 W/(m K) along a, 0.21 along b and 0.21 along c, and its principal values are 0.19, 0.21 and 0.24. The lowest lies 19° from a.", "The heat capacity is 1.08 MJ/(m³ K). In displacements as large as classical thermal motion's, the cubic forces are 33% of the harmonic ones. The strongest bonds set that figure, which says little of a loosely held atom. Over all the modes, most of which carry little heat, the phonons' widths are on average 17.6% of their frequencies, and would be 10.1% without four-phonon scattering. Four-phonon collisions make 30% of the scattering of those that carry the heat.", "Half of the heat is carried by phonons below 15 cm⁻¹, and nine tenths below 57, in a spectrum that reaches 175 and whose widest gap runs from 128 to 147. Half is carried by free paths of over 5.2 nm, in modes that hold 0.70% of the heat capacity. Half is carried by phonons that are faster than 1.1 km/s, and half by those that live longer than 4.5 ps. These medians follow whichever modes still carry the heat, so more scattering can raise them.", "By frequency, in steps of 20 cm⁻¹ from zero, the shares of the heat are 68, 20, 2, 2, 2, 0 and 1%, with 5% above 140. By branch, counted from the lowest at each wavevector, the first 6 carry 23, 28, 26, 4, 4 and 2%, and the other 48 together 14%.", "These are the 8 modes with the largest shares of the heat on this mesh of 405 wavevectors, each with its number of equivalent wavevectors, its frequency, speed and lifetime, and their joint share: branch 3 at q = (0, 1/9, 0), ×2, 9 cm⁻¹, 1.8 km/s, 26 ps, 4.0%; branch 3 at q = (1/9, 1/9, 0), ×4, 16 cm⁻¹, 2.1 km/s, 6.3 ps, 2.3%; branch 3 at q = (0, 1/9, 1/5), ×4, 17 cm⁻¹, 2.0 km/s, 6.0 ps, 2.2%; branch 2 at q = (1/9, 1/9, −1/5), ×4, 9 cm⁻¹, 1.5 km/s, 11 ps, 2.2%; branch 3 at q = (1/9, 1/9, −1/5), ×4, 14 cm⁻¹, 1.9 km/s, 7.0 ps, 2.2%; branch 3 at q = (1/9, 0, 0), ×2, 13 cm⁻¹, 2.1 km/s, 9.0 ps, 2.2%; branch 2 at q = (0, 1/9, 0), ×2, 6 cm⁻¹, 1.4 km/s, 25 ps, 2.1%; branch 2 at q = (1/9, 0, −1/5), ×2, 6 cm⁻¹, 1.4 km/s, 20 ps, 1.9%. The modes nearest Γ also stand for the longer waves that the mesh misses, so their shares, and those of the lowest frequencies, depend on the mesh. The four-phonon rates are sampled at random, so the lifetime and share of a mode that is scattered mostly that way can be far off.", "It would be 27% higher without four-phonon scattering, the same with one isotope of each element, and the same by relaxation times. Tunnelling between modes gives 50% of it, or 0.11 W/(m K), which is left out of the shares of the heat above. Our own correction for the longest sound waves, which phono3py's mesh samples poorly, gives 7% of the conductivity. In grains of 100 nm, whose walls scatter every phonon, it is 0.20 W/(m K), or 95% as much. That includes 0.11 W/(m K) of tunnelling, which was calculated again with the walls' scattering added to the modes' widths. Of the heat in those grains, tunnelling aside, half is carried below 16 cm⁻¹ and nine tenths below 68, and the lowest three branches carry 74%. With tunnelling, the conductivity within such a grain is 0.18 W/(m K) along a, 0.20 along b and 0.20 along c. Tunnelling isn't calculated again for the mean values without four-phonon scattering and with one isotope of each element, but is held at 0.11 W/(m K).", "By the fitted force constants, the lowest optical mode at Γ is 27 cm⁻¹, moving the atoms mostly along a, with 73% of its kinetic energy on I (31% on I2 and 27% on I3) and 23% on Re; and the lowest mode of the waves that double the cell, at q = (1/2, 0, 0), is 13 cm⁻¹, moving the atoms mostly along c, with 73% of its kinetic energy on I (30% on I1 and 23% on I3) and 19% on Re. Under 40 cm⁻¹ the fit can be off by tens of cm⁻¹, and can hide a weak instability. A mode can be low because its atoms are heavy, so these shares needn't show which atom is held most loosely.", "At 600 K its phonons are strongly damped. Heat then also shifts their frequencies, which is left out, and can change the value by a third or more.", "A separate calculation of its harmonic spectrum, by frozen waves, found no imaginary mode at its own wavevectors.", "The remaining notes are on the crystal's structure and ground state.", "The crystal's relaxation began in space group Pc with 18 atoms in the primitive cell, and ended within 0.03 Å of the higher symmetry of space group P2_1/c.", "The ground state's band edges weren't searched for again with spin–orbit coupling, so its gap with that may be too wide."]}, "run_times": {"this_property": ["Drawing of randomly displaced supercells: 1 s on 4 vCPUs (AMD EPYC).", "r²SCAN+rVV10 single point, 82 runs (spin-polarised): from 29 s (54 atoms, 6 k-points) to 5.9 min (90 atoms, 2×2×2 k-mesh) on 16 vCPUs, summing to 1.8 h.", "PBEsol+U single point (18 atoms, 18 k-points, spin-polarised): 48 s on 4 vCPUs (Intel Xeon).", "PBEsol+U relaxation, 2 runs (18 atoms, spin-polarised): 48 s (18 k-points, 6 steps) and 71 s (60 k-points, 2 steps) on 16 vCPUs (Intel Xeon).", "PBEsol+U single point with band energies, 2 runs (18 atoms, 60 k-points, spin-polarised): 44 s (bands at 22 k-points) and 92 s (bands at 62 k-points) on 16 vCPUs (Intel Xeon).", "PBEsol+U DFPT permittivity and Born charges with their ground state (18 atoms, 24 k-points, further k-points of its own for the field's response, spin-polarised): 5.7 min on 16 vCPUs (Intel Xeon).", "phono3py and FourPhonon, phonon Boltzmann transport with three-phonon scattering and randomly sampled four-phonon processes, after a fit of force constants to given forces (18 atoms, 405 three-phonon q-points): 5.9 min on 16 vCPUs (AMD EPYC).", "Together these used 33 vCPU-hours."]}}